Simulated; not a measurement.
{"formula": "Ca3Pd2P4", "space_group": "C2/m", "property": "optical response and colour of a metal", "method": {"name": "r²SCAN", "program": "dft", "known_error": "In our tests on 21 metals, its reflectance near 633 nm missed the measured one by 4 percentage points in the median, but by 19 to 28 in copper, TiN and AuAl₂, and in an earlier test by 38 in VN."}, "notes": ["The spectrum is that of independent particles, without local fields or spin–orbit coupling. The free electrons' damping isn't calculated, but taken as 0.1 eV. The transitions between bands are smeared by 0.1 eV, and their lifetimes, which would smooth peaks and dips, are left out.", "A reflectance is a flat surface's at normal incidence, and the colour is that of its mirror reflection in daylight. They and ε are means over polarisations. The film is free-standing and has that mean ε, and the sunlight is AM1.5G. The sphere is far smaller than the wavelength, and a value for a range is a mean over photon energy. The dip is the lowest clear local minimum from 390 to 750 nm, and its place is only rough.", "The lowest plasmon is taken as the first energy at which ε₁ rises through zero with an ε₂ under 2, or under 5 if that zero is sharp. The strongest peak of energy loss can lie far higher. Over 8 eV ε₁ often grazes zero, so the plasmon can be many eV wide, and another zero could have counted. Its energy hasn't been tested against measurement."], "structure": {"cell": {"a": 10.723, "b": 4.12, "c": 7.989, "beta": 99.3}, "sites": [["Ca", "2a", 0, 0, 0], ["Ca", "4i", 0.3352, 0, 0.3314], ["Pd", "4i", 0.389, 0, 0.7209], ["P", "4i", 0.054, 0, 0.3919], ["P", "4i", 0.277, 0, 0.9449]], "relaxed_in": "r²SCAN", "starting_structure": "a calculated one from the Alexandria database"}, "values": {"unscreened_plasma_energy_of_free_electrons_eV": 3.67, "least_unscreened_plasma_energy_over_polarisations_eV": 1.8, "polarisation_of_plasmon_and_onset": "in the direction in which the crystal conducts best", "lowest_plasmon_eV": 15.33, "interband_onset_eV": null, "reflectance_percent": {"450 nm": 39, "550 nm": 34, "633 nm": 34, "650 nm": 35}, "permittivity_at_633_nm": {"ε1": 7.1, "ε2": 8.3}, "dip_in_reflectance": {"wavelength_nm": 600, "reflectance_percent": 34}, "interband_ε2": {"0.5 eV": 12, "0.75 eV": 8.5, "1 eV": 8.3, "1.25 eV": 6.4, "1.5 eV": 8.2, "2 eV": 8.3, "3 eV": 11, "5 eV": 6.5}, "colour_CIELAB": {"L*": 66, "a*": 1, "b*": -5, "C*": 5}, "sunlight_absorbed_by_an_opaque_piece_percent": 59, "daylight_through_a_10_nm_film_percent": 42, "width_of_hyperbolic_range_eV": 0.58, "absorption_of_a_small_sphere_in_water_um2_per_um3": {"400 to 700 nm": 13, "700 to 1350 nm": 6.8}, "mean_interband_ε2_from_800_to_2500_nm": 8.0}, "ground_state": {"method": "r²SCAN", "program": "dft", "energy_above_hull_meV_per_atom": 10, "magnetic_order": "none"}, "notes_on_the_results": {"notes": ["The free electrons' plasma energy is 3.67 eV (5.2 along b, 3.2 at 29° from a and 1.8 at 38° from c). The plasmon is given for light polarised in the direction in which the crystal conducts best. That polarisation's ε₁ first rises through zero at 1.88 eV, but with an ε₂ of 8.0 that is too damped to count as a plasmon. The lowest zero that is sharp, or has little loss, is the plasmon at 15.33 eV.", "Up to 8 eV, the mean ε₂ of the transitions between bands has a local peak of 12 at 2.7 eV. For light polarised in the direction in which the crystal conducts best, the ε₂ of the transitions between bands is already over 1 at 0.3 eV, the lowest energy that is looked at, so no onset is given. A clear window, in which it stays under 1 just above the plasmon, is looked for only where the plasmon lies under 5 eV.", "At 633 nm, by axis, ε is 1.3 + 8.4i along b, 5.2 + 5.6i at 40° from a and 15 + 11i at 31° from c. Depending on the polarisation, the reflectance runs from 26 to 41%, a contrast of 15 points.", "The absorption of a small sphere of it in water has no strong, clear peak between 0.5 and 5 eV, but rises to 64 μm² per μm³ by 5 eV. The sphere's plasmon needs ε₁ near −3.5 and a small ε₂.", "From 0.67 eV to 1.25 eV the crystal is hyperbolic: ε₁ is negative for one polarisation and positive for another, and in both larger in size than ε₂. The loss matters least at 0.76 eV, where ε is −36 + 23i along b and 6.6 + 4.2i at 25° from c. Its lower end is set by the positive ε₁, and just beyond it ε is 5.0 + 5.1i at 23° from c. Its upper end is set by the negative ε₁, and just beyond it ε is −10 + 10i along b."]}, "run_times": {"this_property": ["r²SCAN single point with independent-particle optics (9 atoms, 384 k-points, 120 bands, k·p interpolation between the k-points): 2.1 min on 4 vCPUs (AMD EPYC)."]}}